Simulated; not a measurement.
{"formula": "BaY2O4", "space_group": "Pnma", "property": "point defect", "of": {"defect": "interstitial Y"}, "method": {"name": "DD-RSH-CAM supercell at one k-point, with the atoms relaxed from where r²SCAN left them after a search in PBEsol, and corrected for its size, with r²SCAN's changes of energy in a larger supercell of 168 atoms", "program": "VASP 6.6.1, with our DFT code for the band gap and the permittivities, and pydefect 0.10.1 for the correction", "known_error": "This sort of defect wasn't checked systematically, but donors' levels deeper than 0.1 eV were 0.4 eV from measured ones on average, and anion vacancies' 0.2 eV; those tests had no larger supercell and no relaxation in the hybrid."}, "notes": ["Charges from +3 to +1 were calculated, in a supercell of 84 atoms whose images lie 10.4 Å apart. There, at one mean-value k-point, away from Γ, VASP relaxed 31 defect structures with PBEsol, and then, with r²SCAN, the best at each charge that the defect held. A relaxation stops, often at its first step in the second functional, once it is predicted to gain under 4 meV more in the first or 8 meV in the second, and that gain is counted. One that runs out of steps may have up to 50 meV left. The size correction (after Kumagai and Oba) uses a static permittivity of 17.5 to 18.7 by axis.", "Each charge's spin was chosen at a k-point that splits degenerate levels, and in PBEsol unless another came close there, so a higher one may be the true one. Only its likeliest places were calculated, so a lower one may have been missed. Only the nearest neighbours are listed, so longer bonds may be left out.", "The remaining notes are on the crystal's structure and ground state.", "The gap in r²SCAN is typically 20 to 30% too narrow, by our tests."], "caution": "Some of these results are doubtful; see the notes after them.", "structure": {"cell": {"a": 10.412, "b": 3.455, "c": 12.127}, "sites": [["Ba", "4c", 0.2468, 0.25, 0.1491], ["Y", "4c", 0.0735, 0.25, 0.3889], ["Y", "4c", 0.078, 0.25, 0.8911], ["O", "4c", 0.0709, 0.25, 0.5742], ["O", "4c", 0.2906, 0.25, 0.8405], ["O", "4c", 0.384, 0.25, 0.5183], ["O", "4c", 0.4813, 0.25, 0.283]], "relaxed_in": "r²SCAN", "starting_structure": "a calculated one from the Materials Project"}, "values": {"host_band_gap_eV": 6.17, "stable_charges": [3, 2, 1, 0], "further_charges_may_be_stable": true, "transition_levels": [{"charges": "+3/+2", "above_valence_band_eV": 5.33, "below_conduction_band_eV": 0.83}, {"charges": "+2/+1", "above_valence_band_eV": 5.47, "below_conduction_band_eV": 0.69}, {"charges": "+1/0", "above_valence_band_eV": null, "below_conduction_band_eV": null}], "capture_of_a_carrier": {"charge_before": 2, "captures": "hole", "zero_phonon_line_eV": 5.33, "relaxation_energy_eV": 0.93, "mean_phonon_energy_meV": 54, "huang_rhys_factor": null, "classical_barrier_to_nonradiative_capture_eV": 5.22, "emission_peak_if_radiative_eV": 4.41, "emission_width_at_300_K_eV": 0.6}}, "ground_state": {"method": "r²SCAN", "program": "our DFT code", "energy_above_hull_meV_per_atom": 0, "magnetic_order": "none"}, "notes_on_the_results": {"notes": ["VASP then relaxed the perfect cell and four of the defect's structures in DD-RSH-CAM, on the same lattice. The perfect cell's atoms moved by up to 0.04 Å, which gained 0.11 eV, and the defect's structures were given the same moves beforehand. The valence-band top is the perfect cell's highest level, moved by r²SCAN's step from its k-point to the true top. The gap of 6.17 eV is DD-RSH-CAM's by our DFT code on r²SCAN's structure, plus the 0.01 eV by which relaxing widened it at the cell's k-point. DD-RSH-CAM's share of exact exchange falls from 100% at short range to 25% at long range, which is the inverse of the crystal's electronic permittivity, and is half way between at 0.3 Å.", "With r²SCAN, VASP also relaxed the states that are stable or nearly so in a larger supercell, of 168 atoms whose images lie 14.7 Å apart, and corrected them likewise. That changed their energies by −0.22 eV at +3, −0.12 eV at +2 and −0.09 eV at +1. DD-RSH-CAM wasn't run in that cell, and its energies at those charges are given the same changes. A still larger cell might move a level by up to as much again, either way.", "As the Fermi level rises through the gap, the defect's charge goes from +3 to +2, then +1, then 0. (+3/+2) lies 5.33 eV above the valence-band top and 0.83 eV below the conduction-band bottom. (+2/+1) lies 5.47 eV above the valence-band top and 0.69 eV below the conduction-band bottom. (+1/0) isn't settled: at a charge of 0, its electron might trap itself in so polar a crystal, and no distortion that would trap it was calculated. It isn't known whether the defect can turn negative.", "Counting from the valence-band top, the study from r²SCAN's energies, in HSE06's gap of 4.8 eV, has (+3/+2) at 4.12 eV; (+2/+1) unsettled at 4.63 eV; (+1/0) not settled. That puts (+3/+2) 0.71 eV below HSE06's conduction-band bottom. That study's energy at a charge of +2 isn't plain r²SCAN's, whose self-interaction tends to spread a carrier. The trapped electron's energy is taken from its orbital, as calculated in the same structure without that carrier. Not all of that study's levels are settled.", "At a charge of +3, it has 5 O at 2.05 to 2.24 Å, and one Ba atom has moved 0.9 Å away from it. At a charge of +2, with one unpaired electron and 60% of the atoms' spin on one Y and one Ba, it has 5 O at 2.12 to 2.39 Å, and one Ba atom has moved 1.0 Å away from it. At a charge of +1, it has 5 O at 2.19 to 2.46 Å and 1 Ba at 2.62 Å, and one Ba atom has moved 1.1 Å away from it.", "The defect's own relaxation in DD-RSH-CAM gained 0.11 eV at +3, 0.11 eV at +2 and 0.09 eV at +1. With self-interaction taken out, the study in r²SCAN traps an electron 0.71 eV from the conduction-band bottom, at a charge of +2. Methods can differ by half an eV or more on such a carrier, even on one structure.", "At a charge of +2 the defect can capture a hole from the valence-band top, which frees 5.33 eV. The atoms then move, by 5.4 amu^½ Å in mass-weighted distance, and give 0.93 eV to phonons, so the emission peaks at 4.41 eV. Of that relaxation, 0.31 eV is the correction for the cell's size, mostly for the ions' polarisation beyond it. The motion and its forces are only those within the cell. By the forces that set off that motion, the phonons' mean energy is 54 meV, and so the Huang–Rhys factor is 17. That makes the band 0.53 eV wide at half its height in the cold, and 0.60 eV at 300 K. The two states' parabolas cross 5.2 eV up, which is the classical barrier to capture without light. Any error in DD-RSH-CAM's gap passes into these energies. Stiff modes rule the phonons' mean energy, and far softer ones the atoms' motion, so that Huang–Rhys factor can't be trusted. This hybrid's light wasn't checked against measurement.", "The charge +2 is stable by only 0.07 eV, which is within this method's error, so it may not be stable at all. In our tests on nine oxides of Zn, Cd or main-group metals, DD-RSH-CAM's gap was always wider than the measured one, by 0.7 eV on average. So this gap may be too wide, and levels may lie nearer one edge or both than is given.", "The remaining notes are on the crystal's structure and ground state.", "Learned potentials relaxed some other structures of this formula and put them higher, and DFT didn't calculate them, so one may still be lower."]}, "run_times": {"this_property": ["Our DFT code, r²SCAN DFPT permittivity and Born charges with their ground state (28 atoms, 24 k-points, further k-points of its own for the field's response): 86 s on 4 vCPUs (Intel Xeon 6975P-C).", "Our DFT code, RPA@r²SCAN dielectric matrix at one q-point with its ground state (28 atoms, 3 k-points, 1,820 empty bands, 150 eV screening cutoff): 50 s on 16 vCPUs (AMD EPYC).", "Our DFT code, DD-RSH-CAM single point (28 atoms, 12 k-points): 3.8 min on 16 vCPUs (Intel Xeon).", "Our DFT code, DD-RSH-CAM's screened stand-in single point with band energies (28 atoms, 12 k-points, bands at 4 k-points): 1.9 min on 16 vCPUs (AMD EPYC).", "Our DFT code, r²SCAN single point (28 atoms, 24 k-points): 22 s on 4 vCPUs (Intel Xeon 6975P-C).", "Our DFT code, HSE06 single point with band energies (28 atoms, 12 k-points, bands at 4 k-points): 2.0 min on 16 vCPUs (AMD EPYC).", "Our DFT code, r²SCAN single point with band energies (28 atoms, 48 k-points, bands at 4 k-points): 22 s on 4 vCPUs (Intel Xeon 6975P-C).", "Our DFT code, r²SCAN DFPT Γ-point phonons, permittivity and Born charges with their ground state (28 atoms, 24 k-points, further k-points of its own for the field's response): 56 s on 16 vCPUs (AMD EPYC).", "pydefect, finite-size charge corrections, 51 runs: 2 to 10 s each on 4 vCPUs, summing to 2.2 min.", "Its runs, timed or not, include those on the perfect crystal, and the semilocal search for the defect's structures."]}}